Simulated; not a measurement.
{"formula": "K4Y3ScO8", "space_group": "R-3m", "property": "refractive index and optical absorption", "method": {"name": "r²SCAN by independent particles, moved to HSE06's gap, without excitons, local fields, phonons or spin–orbit coupling", "program": "dft", "known_error": "In our tests on 54 crystals with direct gaps over 1.2 eV, it missed the refractive index measured below the gap by 3% on average, while Abbe numbers were about a quarter too high, and absorption near the edge was often only half the measured."}, "notes": ["The remaining notes are on the crystal's structure and ground state.", "The gap in r²SCAN is typically 20 to 30% too narrow, by our tests."], "values": {"refractive_index_at_long_wavelengths": 1.81, "electronic_permittivity": 3.28, "refractive_index_at_589_nm": 1.84, "refractive_index_at_589_nm_by_polarisation": {"across c": 1.86, "along c": 1.79}, "birefringence_at_long_wavelengths": 0.07, "birefringence_at_589_nm": 0.076, "abbe_number": 42, "onset_of_direct_absorption_at_1_per_μm_eV": 5.71, "onset_above_band_gap_eV": 0.23, "onset_of_direct_absorption_at_10_per_μm_eV": 5.97, "direct_absorption_at_589_nm_per_μm": 0, "efficiency_of_an_ideal_solar_cell_0.5_μm_thick_by_direct_absorption_percent": 0.0}, "structure": {"cell": {"a": 6.796, "c": 18.522}, "sites": [["K", "3a", 0, 0, 0], ["K", "9e", 0.5, 0, 0], ["Y", "9d", 0.5, 0, 0.5], ["Sc", "3b", 0, 0, 0.5], ["O", "6c", 0, 0, 0.2291], ["O", "18h", 0.1604, 0.8396, 0.561]], "relaxed_in": "r²SCAN", "starting_structure": "a calculated one from the Alexandria database"}, "ground_state": {"method": "r²SCAN", "program": "dft", "energy_above_hull_meV_per_atom": 17, "magnetic_order": "none"}, "notes_on_the_results": {"notes": ["Every transition is moved up by 1.12 eV, which makes the least direct gap 5.48 eV, as in HSE06. That is also its band gap. The calculated cell is nearly 4 copies of a smaller one, whose bands it folds together, so the least direct gap here may be an indirect gap of that smaller cell.", "The transition across r²SCAN's least direct gap, at Γ in this cell's folded zone, is forbidden or nearly so: its Kane energy 2|p|²/m is under 0.01 eV. The first transition at that point whose mean Kane energy is 1 eV or more lies 0.24 eV higher.", "Up to 12 eV, the mean ε₂, smoothed by 0.1 eV, has peaks of 3.1 at 7.2 eV, 4.2 at 9.9 eV and 4.2 at 11.0 eV.", "The onsets share the error of HSE06's gap. In our tests on crystals other than halides to which it gave 4 to 6 eV, HSE06 missed 14 measured band gaps by 0.4 eV on average, nearly always too narrow, and 28 edges of absorption by as much, either way."]}, "run_times": {"this_property": ["HSE06 single point with band energies (16 atoms, 25 k-points, bands at 3 k-points): 22 s on 16 vCPUs (Intel Xeon).", "r²SCAN single point with independent-particle optics (16 atoms, 4×4×4 k-mesh, 136 bands, k·p interpolation between the k-points): 57 s on 4 vCPUs (Intel Xeon).", "r²SCAN single point with independent-particle optics (16 atoms, 4×4×4 k-mesh, 1 k-point for the optics, 50 empty bands): 21 s on 4 vCPUs (Intel Xeon).", "Together these used 11 vCPU-minutes."]}}